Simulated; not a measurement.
{"formula": "Ag2SiTe4", "space_group": "I-42m", "property": "band gap", "method": {"name": "HSE06, without phonons or spin–orbit coupling", "program": "dft", "known_error": "In our tests HSE06 closed several narrow gaps, of up to 0.3 eV, and an optical one of 0.75 eV. A zero can also be false where the real crystal has a lower symmetry."}, "notes": ["The calculation keeps the crystal's symmetry, so it could miss a gap that needs orbitals or charges to order, or atoms to pair."], "values": {"band_gap_eV": 0.0, "band_gap_with_spin_orbit_eV": null}, "structure": {"cell": {"a": 5.838, "c": 12.306}, "sites": [["Ag", "4d", 0, 0.5, 0.25], ["Si", "2a", 0, 0, 0], ["Te", "8i", 0.2376, 0.2376, 0.395]], "relaxed_in": "r²SCAN+rVV10", "starting_structure": "a calculated one from the Alexandria database"}, "ground_state": {"method": "r²SCAN+rVV10", "program": "dft", "energy_above_hull_meV_per_atom": 95, "band_gap_eV": 0.0, "band_gap_with_spin_orbit_eV": 0.0, "magnetic_order": "none"}, "notes_on_the_results": {"notes": ["HSE06 with spin–orbit coupling wasn't run, since so plain a metal would have no gap with it either."]}, "run_times": {"this_property": ["HSE06 single point with band energies (7 atoms, 75 k-points, bands at 6 k-points): 23 s on 16 vCPUs (Intel Xeon).", "HSE06 single point (7 atoms, 75 k-points): 20 s on 16 vCPUs (Intel Xeon).", "Together these used 11 vCPU-minutes."]}}